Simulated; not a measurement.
{"formula": "Ga2Ti7O6", "space_group": "C2/m", "property": "dilute substitutional solute", "of": {"solute": "V"}, "method": {"name": "r²SCAN supercell, relaxed in a fixed cell and corrected for its strain", "program": "dft", "known_error": "In pure non-magnetic metals, plain r²SCAN missed 22 measured heats of solution by 0.13 eV on average and up to 0.5, 32 changes of volume by 0.6 Å³ and up to 3.8, with transition metals' the worst, and 18 bindings with a vacancy by 0.07 eV and up to 0.2, and all three heats at saturation were 0.3 to 0.7 eV too high; no compound was checked."}, "notes": ["One atom of V took the place of one of Ti or Ga or O in a supercell of 60 atoms that repeats every 9.3 Å, and the atoms were relaxed in the fixed cell. Each of eight unlike sites was calculated.", "An element's sites are numbered in the order in which the structure lists them."], "values": {"replaces": "Ti", "site": ["Ti", "2a", 0, 0, 0], "heat_of_solution_from_its_element_eV": -0.14, "chemical_potential_of_the_replaced_atom_for_that_heat_from_its_element_eV": -1.1, "heat_of_solution_at_saturation_eV": 0.24, "change_of_volume_Å3_per_solute_atom": -0.5, "solute_moment_μB": 1.6}, "structure": {"cell": {"a": 17.243, "b": 2.964, "c": 7.213, "beta": 105.86}, "sites": [["Ga", "4i", 0.0619, 0, 0.6874], ["Ti", "2a", 0, 0, 0], ["Ti", "4i", 0.2101, 0, 0.6541], ["Ti", "4i", 0.3385, 0, 0.0394], ["Ti", "4i", 0.4259, 0, 0.6194], ["O", "4i", 0.2343, 0, 0.1475], ["O", "4i", 0.3108, 0, 0.5414], ["O", "4i", 0.4193, 0, 0.8831]], "relaxed_in": "r²SCAN", "starting_structure": "a calculated one from the Open Quantum Materials Database"}, "ground_state": {"method": "r²SCAN", "program": "dft", "energy_above_hull_meV_per_atom": 0, "magnetic_order": "none"}, "notes_on_the_results": {"notes": ["Its heat of solution on Ti1 is −0.14 eV, counted from bcc V (space group Im-3m), so dissolving it gives off heat. That is for the growth of the host that favours the solute most, with a chemical potential, counted from the element at 0 K, of −1.10 eV for Ti, in equilibrium with solid TiGa₂ from the Materials Project and solid Ti₂O₃ from the Materials Project. The heat would be −0.09 eV on Ti4, 0.04 eV on Ti3, 0.05 eV on Ti2, 0.76 eV on Ga, 2.00 eV on O1, 2.52 eV on O2 and 2.74 eV on O3, in the growth that favours each. So those differences needn't be site preferences. The V prefers the site of Ti1 to that of Ga by 1.17 eV where the host is grown poorest in Ti, and the site of Ti1 to that of Ga by 0.54 eV where it is poorest in Ga or O. At saturation the heat on Ti1 is 0.24 eV, with chemical potentials, counted from the elements at 0 K, of −0.29 eV for V and −1.00 eV for Ti, in equilibrium with solid TiO from the Materials Project, solid VGa (structure by analogy) and solid Ti₂O₃ from the Materials Project. That heat depends on how stable solid VGa really is, for which only a predicted structure was used. The higher the heat at saturation, the less dissolves.", "With the V on Ti1, relaxing moves the nearest atoms: 4 O by 0.02 Å outwards. The V stays on the site, and as nearest neighbours has 4 O at 2.07 Å. By the cell's stress and the host's bulk modulus, each atom of V would shrink the crystal by 0.5 Å³, or 4% of a mean atom's volume. The V has a moment of 1.55 μB. A real solute's may fluctuate or be screened, which this calculation can't show, and its size and heat depend on it. The cell has a net moment of 1.37 μB, along the solute's.", "On Ti4 the V would change the volume by −1.8 Å³, has a moment of 1.11 μB, and has 2 O at 1.95 Å. On Ti3 it would change the volume by −0.1 Å³, has a moment of 1.59 μB, and has 4 O at 2.08 to 2.14 Å. On Ti2 it would change the volume by −0.1 Å³, has a moment of 1.59 μB, and has 5 O at 2.03 to 2.12 Å. On Ga it would change the volume by +0.9 Å³, has next to no moment, and has 8 Ti at 2.58 to 2.74 Å and 3 Ga at 2.84 to 2.89 Å. On O1 it would change the volume by +6.1 Å³, ends 1.69 Å off the site, has next to no moment, and has 4 O at 1.97 to 2.10 Å.", "No site between the atoms was calculated. Each cell was relaxed again after the V had been pushed 0.3 Å off its place, so that no symmetry could hold it. That gained no more than 0.02 eV. A lower form may still have been missed. Zero-point motion and the entropy of vibrations are left out."]}, "run_times": {"this_property": ["Choice of a supercell: 2 s on 16 vCPUs (AMD EPYC).", "r²SCAN single point (15 atoms, 840 k-points): 53 s on 16 vCPUs (AMD EPYC).", "r²SCAN single point, 18 runs: from 52 s (15 atoms, 840 k-points) to 10 min (60 atoms, 210 k-points, spin-polarised) on 16 vCPUs (AMD EPYC), summing to 65 min.", "r²SCAN relaxation in a fixed cell, 37 runs (60 atoms, 3×3×3 k-mesh): from 29 s (4 steps) to 12 min (spin-polarised, 26 steps) on 16 vCPUs, summing to 2.1 h.", "Together these used 51 vCPU-hours.", "Its runs, timed or not, include those on the perfect crystal, but not any shared ones behind its elements' energies and its competing phases."]}}